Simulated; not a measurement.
{"conductor": "NiAl (CsCl type)", "boundary": "Σ5 (210)[001] symmetric tilt boundary", "disorientation_deg": 36.9, "guest": "Ru in place of Al", "series": ["The resistance that guests add to the Σ5 (210)[001] symmetric tilt boundary of NiAl (CsCl type)", "The resistance that Ru adds to conductors' grain boundaries"], "method": "Landauer transmission at zero bias between two semi-infinite perfect crystals, from plane-wave PAW DFT in our DFT code, in r²SCAN, PBEsol and LAK (the meta-GGA of Lebeda, Aschebrock and Kümmel), all on one structure. The junction's potential comes from a slab of 78 atoms, with about 15 Å or more of each crystal, k-points that span 38 Å or more, a Gaussian smearing of 0.1 eV and no search for lower electronic states. Each crystal's potential comes from a bulk run of its own. The plane waves fade out smoothly around 480 eV in r²SCAN, 360 eV in PBEsol and 570 eV in LAK. The conductance per area, G, is averaged over the electrons' energies at 300 K, with the atoms at rest, and is summed over 756 inequivalent k-points in r²SCAN, which the program refined. With G₁ and G₂ the perfect crystals' ballistic conductances, the specific resistance is 1/G − (1/G₁ + 1/G₂)/2, a formula that takes the arriving electrons' directions to be randomised. 1 fΩ m² is 10⁻¹⁵ Ω m². Those sizes and methods are of the cell with 5.45 guests per nm². The clean boundary has the same cutoffs, in its own repeat.", "structure_found_by": "The clean boundary is flat, ordered and at 0 K. 932 trials on interatomic potentials, ranked by the learned potential PET-MAD, proposed its forms, at the crystal's own composition. r²SCAN relaxed the best in a periodic bicrystal, whose boundaries are about 14 Å apart, and this is the lowest that ended soundly, or the simplest that ties with it. It was then set between two perfect crystals at r²SCAN's lattice, which were held at the offset of that bicrystal's grains, and r²SCAN relaxed the 21 Å between them again, in a slab with about 7 Å or more of each. At 1.36 guests per nm², a learned potential proposed the guest's sites, r²SCAN relaxed 6 of them, and the lowest sound one was taken. Each denser cell starts from that site in a smaller repeat, with no new search, so it needn't be the lowest form at its coverage, and whether it would form wasn't calculated. Every cell was relaxed as a bicrystal with guests at one of its two boundaries, whose grains could part and slide, and then between perfect crystals as the clean one was. The guests are an ordered array, and not a random one. The dilute guest had no moment over 0.1 μB, so no cell has spin.", "tests": "On 15 ordered grain boundaries in 11 conductors, 25 Å of each crystal in the slab changed the resistance by at most 0.5%. Relaxing a region about 10 Å thicker around each of those boundaries changed its resistance by at most 2%. As a second code, SIESTA with TBtrans repeated 200 of our smaller ordered boundaries in PBEsol, on the same structures and by the same formula. Of those, 95 had a guest, and 183 were drawn at random. It gave no result on 2 more. Our DFT code's whole resistance differed from SIESTA's by a median 1.3%, and by at most 20%. In seven null tests, in which the guest was the host's own atom in a shaken supercell, the resistance came within 1.5% of the clean boundary's, and our margin for a real change is twice that. Without the refined run, what the guests add in the main method moved by a median 0.2% of the clean boundary's resistance, and by at most 3%, in 51 cells of 19 cases. A null test at copper's coherent twin was then 3.6% off, so without that run the margin is 7% at a boundary that reflects under a tenth.", "lab_check": "We found no usable measurement of what a known amount of an impurity adds to a boundary's resistance. On elemental metals' clean boundaries this method missed its lab check, as in earlier studies, since real polycrystals resisted up to several times as much.", "the_dilute_site": {"about": "In r²SCAN, PBEsol and RPBE, on r²SCAN's structures, scaled to each method's lattice, at a fixed length and at 0 K. A negative energy favours the boundary over the guest's lowest such site in the bulk. In 20 tests, twice the area moved such an energy by about 0.04 eV on average (3 to 6% of the mean size), and by 0.2 eV at most. The lab check above isn't of these energies.", "sort": "in place of Al", "distance_from_the_boundary's_plane_A": 0.22, "segregation_energy_eV": {"r²SCAN": -1.26, "PBEsol": -1.08, "RPBE": -1.06}}, "by_coverage": [{"guests_per_nm2": 1.36, "guests'_spacing_along_their_rows_and_between_those_A": [8.6, 8.6], "doubts": ["Some of these results are doubtful; see the notes after them."], "results": {"r²SCAN": {"specific_resistance_fOhm_m2": 0.964, "conductance_per_fOhm_m2": 0.5136, "perfect_crystal's_ballistic_conductance_per_fOhm_m2": 1.02, "percent_of_channels_reflected": 49.5, "program's_estimate_of_the_k_sum's_error_in_the_conductance_percent": 0.7}, "PBEsol": {"specific_resistance_fOhm_m2": 0.924, "conductance_per_fOhm_m2": 0.526, "perfect_crystal's_ballistic_conductance_per_fOhm_m2": 1.02, "percent_of_channels_reflected": 48.6, "program's_estimate_of_the_k_sum's_error_in_the_conductance_percent": 0.7}, "LAK": {"specific_resistance_fOhm_m2": 1.01, "conductance_per_fOhm_m2": 0.5006, "perfect_crystal's_ballistic_conductance_per_fOhm_m2": 1.01, "percent_of_channels_reflected": 50.6, "program's_estimate_of_the_k_sum's_error_in_the_conductance_percent": 0.8}}, "clean_boundary's_specific_resistance_fOhm_m2": {"r²SCAN": 0.817, "PBEsol": 0.783, "LAK": 0.851}, "added_resistance_fOhm_m2": {"r²SCAN": 0.146, "PBEsol": 0.141, "LAK": 0.16}, "added_as_percent_of_the_clean": {"r²SCAN": 18, "PBEsol": 18, "LAK": 19}, "agreement": "All 3 methods with a value have it raise the resistance, by 18% to 19%.", "in_r²SCAN": {"guest's_neighbours_within_1.25_times_its_shortest_bonds_A": {"Al": [2.6, 2.6, 2.62, 2.62, 2.79, 2.79], "Ni": [2.6, 2.6, 2.64, 2.64, 2.94, 2.94, 3.06, 3.19]}, "widening_over_the_clean_boundary_A": -0.01, "grains'_slide_from_the_start_A": 0.02, "largest_change_in_a_distance_under_3.5_A_from_the_start_A": 0.02, "guest's_Bader_charge_e": -1.68}, "notes_on_the_results": {"doubts": ["In r²SCAN and PBEsol and LAK this cell or the clean one lacks the second, refined self-consistent run, so their difference is less sure."]}}, {"guests_per_nm2": 2.73, "guests'_spacing_along_their_rows_and_between_those_A": [5.7, 6.4], "doubts": ["Some of these results are doubtful; see the notes after them."], "results": {"r²SCAN": {"specific_resistance_fOhm_m2": 0.981, "conductance_per_fOhm_m2": 0.5093, "perfect_crystal's_ballistic_conductance_per_fOhm_m2": 1.02, "percent_of_channels_reflected": 50.0, "program's_estimate_of_the_k_sum's_error_in_the_conductance_percent": 0.7}, "PBEsol": {"specific_resistance_fOhm_m2": 0.945, "conductance_per_fOhm_m2": 0.5201, "perfect_crystal's_ballistic_conductance_per_fOhm_m2": 1.02, "percent_of_channels_reflected": 49.2, "program's_estimate_of_the_k_sum's_error_in_the_conductance_percent": 0.7}, "LAK": {"specific_resistance_fOhm_m2": 1.03, "conductance_per_fOhm_m2": 0.4949, "perfect_crystal's_ballistic_conductance_per_fOhm_m2": 1.01, "percent_of_channels_reflected": 51.1, "program's_estimate_of_the_k_sum's_error_in_the_conductance_percent": 0.7}}, "clean_boundary's_specific_resistance_fOhm_m2": {"r²SCAN": 0.817, "PBEsol": 0.783, "LAK": 0.851}, "added_resistance_fOhm_m2": {"r²SCAN": 0.164, "PBEsol": 0.162, "LAK": 0.181}, "added_as_percent_of_the_clean": {"r²SCAN": 20, "PBEsol": 21, "LAK": 21}, "agreement": "All 3 methods with a value have it raise the resistance, by 20% to 21%.", "in_r²SCAN": {"guest's_neighbours_within_1.25_times_its_shortest_bonds_A": {"Ni": [2.58, 2.58, 2.65, 2.65, 2.89, 2.89, 3.08, 3.2], "Al": [2.6, 2.6, 2.61, 2.61, 2.91, 2.91]}, "widening_over_the_clean_boundary_A": -0.05, "grains'_slide_from_the_start_A": 0.06, "largest_change_in_a_distance_under_3.5_A_from_the_start_A": 0.18, "guest's_Bader_charge_e": -1.57}, "notes_on_the_results": {"doubts": ["In r²SCAN and PBEsol and LAK this cell or the clean one lacks the second, refined self-consistent run, so their difference is less sure."]}}, {"guests_per_nm2": 5.45, "guests'_spacing_along_their_rows_and_between_those_A": [2.9, 6.4], "doubts": ["Some of these results are doubtful; see the notes after them."], "results": {"r²SCAN": {"specific_resistance_fOhm_m2": 1.33, "conductance_per_fOhm_m2": 0.4331, "perfect_crystal's_ballistic_conductance_per_fOhm_m2": 1.02, "percent_of_channels_reflected": 57.4, "program's_estimate_of_the_k_sum's_error_in_the_conductance_percent": 0.7}, "PBEsol": {"specific_resistance_fOhm_m2": 1.29, "conductance_per_fOhm_m2": 0.4411, "perfect_crystal's_ballistic_conductance_per_fOhm_m2": 1.02, "percent_of_channels_reflected": 56.8, "program's_estimate_of_the_k_sum's_error_in_the_conductance_percent": 0.7}, "LAK": {"specific_resistance_fOhm_m2": 1.38, "conductance_per_fOhm_m2": 0.4219, "perfect_crystal's_ballistic_conductance_per_fOhm_m2": 1.01, "percent_of_channels_reflected": 58.4, "program's_estimate_of_the_k_sum's_error_in_the_conductance_percent": 0.7}}, "clean_boundary's_specific_resistance_fOhm_m2": {"r²SCAN": 0.817, "PBEsol": 0.783, "LAK": 0.851}, "added_resistance_fOhm_m2": {"r²SCAN": 0.508, "PBEsol": 0.505, "LAK": 0.532}, "added_as_percent_of_the_clean": {"r²SCAN": 62, "PBEsol": 64, "LAK": 63}, "agreement": "All 3 methods with a value have it raise the resistance, by 62% to 64%.", "in_r²SCAN": {"guest's_neighbours_within_1.25_times_its_shortest_bonds_A": {"Ni": [2.56, 2.56, 2.67, 2.67, 2.74, 2.74, 3.14, 3.2], "Al": [2.62, 2.62, 2.64, 2.64], "Ru": [2.86, 2.86]}, "widening_over_the_clean_boundary_A": -0.13, "grains'_slide_from_the_start_A": 0.1, "largest_change_in_a_distance_under_3.5_A_from_the_start_A": 0.21, "guest's_Bader_charge_e": -1.04}, "notes_on_the_results": {"doubts": ["In r²SCAN and PBEsol and LAK this cell or the clean one lacks the second, refined self-consistent run, so their difference is less sure."]}}], "the_boundary": {"about": "In r²SCAN, for the clean boundary in the periodic bicrystal. A bond joins unlike atoms within 3.1 Å. An atom is disturbed if its neighbours lie, as a root mean square, over a tenth of the shortest bond from their places in either grain.", "lattice_constants_A": [2.864, 2.864, 2.864], "energy_J_m2": 1.189, "excess_volume_A3_per_A2": 0.34, "repeat's_area_A2": 18.3, "the_boundary's_plane_is": "no mirror or glide plane", "disturbed_atoms_per_nm2": 43.6, "net_bonds_missing_per_nm2": 27.3, "shortest_distances_A": {"bicrystal": {"Al–Al": 2.8, "Al–Ni": 2.37, "Ni–Ni": 2.48}, "bulk": {"Al–Al": 2.86, "Al–Ni": 2.48, "Ni–Ni": 2.86}}}, "structure_at_5.45_guests_per_nm2": {"guest's_place_among_the_atoms_between_counted_from_0": 15, "repeat_in_the_plane_A": [[2.8638, 0.0, 0.0], [0.0, 6.4036, 0.0]], "lower_crystal": {"fills_the_heights_below_A": 4.27, "vectors_A": [[2.8638, 0.0, 0.0], [0.0, 6.4036, 0.0], [0.0, -2.5614, 1.2807]], "atoms_A": [["Ni", -0.716, 4.924, 5.23], ["Al", 0.716, 4.283, 7.151]]}, "atoms_between_A": [["Al", 0.716, 3.005, 4.587], ["Ni", 2.148, 4.931, 5.222], ["Al", 0.716, 0.44, 5.887], ["Ni", 2.148, 2.369, 6.496], ["Al", 0.716, 4.303, 7.143], ["Ni", 2.148, 6.209, 7.852], ["Al", 0.716, 1.738, 8.408], ["Ni", 2.148, 3.67, 9.043], ["Al", 0.716, 5.544, 9.788], ["Ni", 2.148, 1.1, 10.305], ["Al", 0.716, 3.038, 10.944], ["Ni", 2.147, 4.834, 11.828], ["Al", 0.716, 0.435, 12.21], ["Ni", 2.147, 2.361, 12.7], ["Ni", 2.147, 6.276, 13.99], ["Ru", 0.716, 4.154, 14.058], ["Al", 2.147, 2.175, 15.049], ["Ni", 0.715, 0.357, 15.913], ["Al", 2.147, 4.786, 16.157], ["Ni", 0.715, 2.908, 16.945], ["Al", 2.147, 0.987, 17.701], ["Ni", 0.715, 5.401, 18.203], ["Al", 2.147, 3.519, 18.882], ["Ni", 0.715, 1.606, 19.593], ["Al", 2.147, 6.073, 20.169], ["Ni", 0.715, 4.169, 20.799], ["Al", 2.147, 2.246, 21.482], ["Ni", 0.715, 0.308, 22.107], ["Al", 2.147, 4.796, 22.737], ["Ni", 0.715, 2.879, 23.4], ["Al", 2.147, 0.959, 24.023], ["Ni", 0.715, 5.447, 24.664]], "upper_crystal": {"fills_the_heights_above_A": 24.985, "vectors_A": [[-2.8638, 0.0, 0.0], [0.0, -6.4036, 0.0], [0.0, 2.5614, 1.2807]], "atoms_A": [["Ni", 3.579, 1.605, 19.542], ["Al", 2.147, 2.245, 21.463]]}}, "run_times": ["r²SCAN relaxation between two leads, in our DFT code (54 atoms): 8 s on one H200.", "r²SCAN relaxation of a bicrystal and its third vector, in our DFT code, 2 runs (88 to 176 atoms): 14 to 16 s each on one H100.", "r²SCAN relaxation of a bicrystal and its third vector, in our DFT code, 2 runs (88 to 176 atoms): 36 to 45 s each on 32 vCPUs (AMD EPYC, Intel Xeon).", "r²SCAN relaxation between two leads, in our DFT code, 2 runs (108 to 216 atoms): 15 to 23 s each on one H100.", "r²SCAN transmission in our DFT code, 2 runs (78 to 312 atoms): 48 to 311 s each on one H100.", "PBEsol transmission in our DFT code, 2 runs (78 to 312 atoms): 48 to 181 s each on one H100.", "LAK transmission in our DFT code, 3 runs (78 to 312 atoms): 54 to 825 s each on one H100.", "r²SCAN transmission in our DFT code, 2 runs (78 to 156 atoms): 603 to 1,025 s each on 32 vCPUs (AMD EPYC, AMD EPYC 9755).", "PBEsol transmission in our DFT code, 2 runs (78 to 156 atoms): 381 to 1,274 s each on 32 vCPUs (Intel Xeon).", "LAK transmission in our DFT code (156 atoms): 4,473 s on 32 vCPUs (Intel Xeon).", "r²SCAN relaxation of a bicrystal and its third vector, in our DFT code, 2 runs (44 atoms): 28 to 400 s each on 16 vCPUs (Intel Xeon, Intel Xeon 6975P-C).", "r²SCAN relaxation between two leads, in our DFT code (54 atoms): 50 s on 32 vCPUs (AMD EPYC 9755)."]}